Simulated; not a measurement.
{"formula": "RbAcCuO3", "space_group": "C2/m", "property": "electric field gradients and quadrupole couplings", "method": {"name": "r²SCAN+U (U = 3 eV on Cu)", "program": "dft", "known_error": "In our tests on 74 crystals, none a known magnet or with a U, 83 quadrupole couplings lay typically 10% from the measured ones, but small ones can be far off, and in four salts with nearly degenerate d orbitals Fe's Mössbauer splittings were mostly 1.6 to 3 times too large."}, "notes": ["The gradients are for atoms at rest. Vzz is the tensor's principal value of largest size. A coupling is the size of eQVzz/h, for the isotope's tabulated quadrupole moment Q (Stone, IAEA, INDC(NDS)-0833, 2021). A site's number counts its element's sites in the structure's order.", "We haven't compared a gradient at Ac with measurement, so the known error doesn't cover it.", "The gradients are those of the magnetic state, whose order, uneven filling of the orbitals or slight distortion can give a site a gradient or an asymmetry that the structure's symmetry forbids. Where it makes a site's atoms differ, the largest is given. An NQR line leaves out the hyperfine field of that order, which would split it.", "The values leave out spin–orbit coupling.", "The remaining notes are on the crystal's structure and ground state.", "In our tests on ten oxides and oxychlorides of divalent Cu, the gap in r²SCAN with a U missed measured ones by 0.4 eV on average, and was from 1.0 too narrow to 0.4 too wide.", "r²SCAN+U can choose the wrong magnetic order, or give one to a crystal that really has none."], "caution": "The crystal's structure or ground state is in some doubt; see the notes after the results.", "values": {"sites": {"Rb": {"Vzz_1e21_V_per_m2": -6.2, "asymmetry": 0.03, "isotope": "87Rb", "quadrupole_coupling_size_MHz": 20.0, "highest_NQR_line_MHz": 10.0}, "Cu": {"Vzz_1e21_V_per_m2": 3.24, "asymmetry": 0.05, "Vzz_axis": "along b (towards a neighbouring O)", "isotope": "63Cu", "quadrupole_coupling_size_MHz": 17.2, "highest_NQR_line_MHz": 8.62}, "Ac": {"Vzz_1e21_V_per_m2": 20.4, "asymmetry": 0.04}, "O1": {"Vzz_1e21_V_per_m2": 12.0, "asymmetry": 0.4, "isotope": "17O", "quadrupole_coupling_size_MHz": 7.41, "highest_NQR_line_MHz": 2.16}, "O2": {"Vzz_1e21_V_per_m2": 5.98, "asymmetry": 0.38, "isotope": "17O", "quadrupole_coupling_size_MHz": 3.7, "highest_NQR_line_MHz": 1.08}, "O3": {"Vzz_1e21_V_per_m2": 7.87, "asymmetry": 0.49, "isotope": "17O", "quadrupole_coupling_size_MHz": 4.87, "highest_NQR_line_MHz": 1.4}}}, "structure": {"cell": {"a": 13.683, "b": 4.054, "c": 7.779, "beta": 106.2}, "sites": [["Rb", "4i", 0.138, 0, 0.0634], ["Cu", "4i", 0.4917, 0, 0.7128], ["Ac", "4i", 0.1506, 0, 0.5863], ["O", "4i", 0.0082, 0, 0.3015], ["O", "4i", 0.3429, 0, 0.6302], ["O", "4i", 0.3614, 0, 0.223]], "relaxed_in": "r²SCAN+U (U = 3 eV on Cu)", "starting_structure": "a calculated one from the Alexandria database"}, "ground_state": {"method": "r²SCAN+U", "program": "dft", "energy_above_hull_meV_per_atom": 10, "magnetic_order": "antiferromagnetic"}, "notes_on_the_results": {"notes": ["By Löwdin's projections, Cu's d orbitals hold 9.38 electrons, and dxy + dx²−y² − (dxz + dyz)/2 − dz² is +0.20, with z along the axis of Vzz. These counts move charge from anions to cations, so they compare only between sites with like neighbours, and to about 0.03 electron. A positive imbalance makes Vzz more positive, but uneven p orbitals, which aren't counted, often outweigh it.", "The remaining notes are on the crystal's structure and ground state.", "The electrons with a U may settle in several states, and this is the lowest that a search found in this cell."]}, "run_times": {"this_property": ["r²SCAN+U single point with electric field gradients (24 atoms, 96 k-points, spin-polarised): 2.0 min on 16 vCPUs (Intel Xeon).", "r²SCAN+U single point (24 atoms, 96 k-points, spin-polarised): 2.3 min on 16 vCPUs (Intel Xeon).", "Together these used 69 vCPU-minutes."]}}